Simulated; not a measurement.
{"formula": "BaMgTiF7", "space_group": "P2_1/c", "property": "electric field gradients and quadrupole couplings", "method": {"name": "r²SCAN+U (U = 1.4 eV on Ti)", "program": "dft", "known_error": "In our tests on 74 crystals, none a known magnet or with a U, 83 quadrupole couplings lay typically 10% from the measured ones, but small ones can be far off, and in four salts with nearly degenerate d orbitals Fe's Mössbauer splittings were mostly 1.6 to 3 times too large."}, "notes": ["The gradients are for atoms at rest. Vzz is the tensor's principal value of largest size. A coupling is the size of eQVzz/h, for the isotope's tabulated quadrupole moment Q (Stone, IAEA, INDC(NDS)-0833, 2021). A site's number counts its element's sites in the structure's order.", "The gradients are those of the magnetic state, whose order, uneven filling of the orbitals or slight distortion can give a site a gradient or an asymmetry that the structure's symmetry forbids. Where it makes a site's atoms differ, the largest is given. An NQR line leaves out the hyperfine field of that order, which would split it.", "The remaining notes are on the crystal's structure and ground state.", "In our tests on five chlorides and bromides, the gap in r²SCAN with a U was up to 1.5 eV too narrow. We have tested no fluoride, whose gap may be several eV too narrow.", "r²SCAN+U can choose the wrong magnetic order, or give one to a crystal that really has none.", "A U can give moments to a compound with one d electron that really has none, as it does the metal SrVO₃, and VO₂, whose ions really pair."], "caution": "Some of these results are doubtful; see the notes after them.", "values": {"sites": {"Ba": {"Vzz_1e21_V_per_m2": -5.64, "asymmetry": 0.6, "isotope": "137Ba", "quadrupole_coupling_size_MHz": 32.2, "highest_NQR_line_MHz": 17.0}, "Mg": {"Vzz_1e21_V_per_m2": -0.84, "asymmetry": 0.31, "isotope": "25Mg", "quadrupole_coupling_size_MHz": 4.03, "highest_NQR_line_MHz": 1.19}, "Ti": {"Vzz_1e21_V_per_m2": 6.33, "asymmetry": 0.1, "Vzz_axis": "towards a neighbouring F", "isotope": "49Ti", "quadrupole_coupling_size_MHz": 37.8, "highest_NQR_line_MHz": 8.09}, "F1": {"Vzz_1e21_V_per_m2": 3.46, "asymmetry": 0.43}, "F2": {"Vzz_1e21_V_per_m2": -2.47, "asymmetry": 0.69}, "F3": {"Vzz_1e21_V_per_m2": 5.27, "asymmetry": 0.28}, "F4": {"Vzz_1e21_V_per_m2": 4.4, "asymmetry": 0.24}, "F5": {"Vzz_1e21_V_per_m2": 5.13, "asymmetry": 0.84}, "F6": {"Vzz_1e21_V_per_m2": 3.56, "asymmetry": 0.72}, "F7": {"Vzz_1e21_V_per_m2": 2.99, "asymmetry": 0.45}}}, "structure": {"cell": {"a": 5.631, "b": 9.882, "c": 9.553, "beta": 92.73}, "sites": [["Ba", "4e", 0.2325, 0.1817, 0.0006], ["Mg", "4e", 0.1916, 0.6057, 0.8102], ["Ti", "4e", 0.3066, 0.6101, 0.1883], ["F", "4e", 0.0219, 0.7162, 0.2506], ["F", "4e", 0.1085, 0.5396, 0.6272], ["F", "4e", 0.1254, 0.0544, 0.6263], ["F", "4e", 0.2443, 0.6908, 0.0019], ["F", "4e", 0.3768, 0.0499, 0.3743], ["F", "4e", 0.3913, 0.545, 0.3694], ["F", "4e", 0.4721, 0.715, 0.7486]], "relaxed_in": "r²SCAN+U (U = 1.4 eV on Ti)", "starting_structure": "a calculated one from the Materials Project"}, "ground_state": {"method": "r²SCAN+U", "program": "dft", "energy_above_hull_meV_per_atom": 1, "magnetic_order": "ferromagnetic", "kind_of_order_is_decided_in_this_method": false}, "notes_on_the_results": {"notes": ["Among the atoms of Ti, Vzz lies along 2 different directions.", "Where the asymmetry is near 1, Vzz's sign and axis say little.", "The remaining notes are on the crystal's structure and ground state.", "The magnetic order is undecided, since the lowest states are too close to rank with confidence.", "The gap depends on the order: in r²SCAN+U and on the same k-points, another state, with opposed spins and no net moment, has a gap that is 0.07 eV wider.", "The electrons with a U may settle in several states, and this is the lowest that a search found in this cell."]}, "run_times": {"this_property": ["r²SCAN+U single point with electric field gradients (40 atoms, 84 k-points, spin-polarised): 72 s on 16 vCPUs (AMD EPYC)."]}}